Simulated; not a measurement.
{"formula": "Li5TaO5", "space_group": "C2/m", "property": "Seebeck coefficient against doping and temperature", "of": {"carriers": "electrons"}, "method": {"name": "Boltzmann equation at a constant relaxation time, on HSE06's bands with spin–orbit coupling, as our own script fitted them to its levels and r²SCAN's", "program": "The DFT code and BoltzTraP2 26.3.1"}, "notes": ["BoltzTraP2 interpolated the bands from 634 k-points that symmetry leaves distinct, and misses further points near the edges by about 1 meV.", "Each mass is that of one parabolic band with as many electrons and the same conductivity or Seebeck coefficient.", "While one sign of carrier conducts, the coefficient depends on how the relaxation time changes with energy, and not on its length. The second set of values has scattering in proportion to the density of states, which in doped crystals missed measurements by more, nearly always falling short, and sometimes had the wrong sign.", "Doping only moves the Fermi level in the static crystal's bands, which is crude at 10²¹ per cm³. Phonon drag and polarons are left out, and whether the crystal can be so doped or so heated isn't calculated.", "The remaining notes are on the crystal's structure and ground state.", "In a wide-gap oxide of Ti, V, Nb, Ta, Mo or W, the gap in r²SCAN is typically 0 to 15% below the measured edge of absorption, by our tests."], "caution": "Some of these results are doubtful; see the notes after them.", "structure": {"cell": {"a": 9.709, "b": 3.993, "c": 5.794, "beta": 108.64}, "sites": [["Li", "2a", 0, 0, 0], ["Li", "4i", 0.2856, 0, 0.1535], ["Li", "4i", 0.3081, 0, 0.6393], ["Ta", "2c", 0, 0, 0.5], ["O", "2d", 0, 0.5, 0.5], ["O", "4i", 0.1459, 0, 0.3265], ["O", "4i", 0.1569, 0, 0.8177]], "relaxed_in": "r²SCAN", "starting_structure": "a calculated one from the Materials Project"}, "values": {"net_doping_per_cm3": [1e+18, 1e+19, 1e+20, 1e+21], "seebeck_coefficient_microvolt_per_K": {"300 K": [-648, -450, -257, -82], "600 K": [-722, -524, -326, -136], "900 K": [-764, -566, -368, -175]}, "seebeck_coefficient_with_scattering_by_density_of_states_microvolt_per_K": {"300 K": [-583, -387, -206, -76], "600 K": [-692, -494, -299, -120], "900 K": [-738, -540, -342, -152]}, "seebeck_coefficient_by_axis_microvolt_per_K": {"best conducting": {"300 K": [-656, -459, -265, -87], "600 K": [-730, -532, -334, -142], "900 K": [-772, -573, -375, -182]}, "second": {"300 K": [-616, -418, -224, -49], "600 K": [-679, -481, -283, -88], "900 K": [-714, -516, -318, -123]}, "third": {"300 K": [-658, -461, -270, -82], "600 K": [-720, -522, -323, -122], "900 K": [-755, -557, -358, -163]}}, "conductivity_over_relaxation_time_1e18_per_ohm_m_s": {"300 K": [0.023, 0.23, 2.3, 20], "600 K": [0.021, 0.21, 2.0, 19], "900 K": [0.019, 0.19, 1.9, 18]}, "conductivity_over_relaxation_time_by_axis_1e18_per_ohm_m_s": {"best conducting": {"300 K": [0.054, 0.53, 5.3, 50], "600 K": [0.051, 0.5, 5.0, 48], "900 K": [0.048, 0.48, 4.8, 47]}, "second": {"300 K": [0.014, 0.14, 1.3, 8.2], "600 K": [0.0093, 0.093, 0.89, 6.4], "900 K": [0.0069, 0.069, 0.67, 5.2]}, "third": {"300 K": [0.0023, 0.023, 0.23, 2.3], "600 K": [0.0021, 0.021, 0.21, 2.0], "900 K": [0.0019, 0.019, 0.19, 1.7]}}, "fermi_level_above_the_conduction_band_bottom_eV": {"300 K": [-0.13, -0.07, 0.0, 0.1], "600 K": [-0.31, -0.19, -0.07, 0.09], "900 K": [-0.52, -0.34, -0.15, 0.06]}, "conductivity_mass_in_electron_masses": {"300 K": [1.2, 1.2, 1.2, 1.4], "600 K": [1.4, 1.4, 1.4, 1.5], "900 K": [1.5, 1.5, 1.5, 1.6]}, "seebeck_mass_in_electron_masses": {"300 K": [3.3, 3.3, 3.3, 2.8], "600 K": [2.9, 2.9, 2.9, 2.6], "900 K": [2.7, 2.7, 2.7, 2.6]}, "highest_power_factor_over_relaxation_time_1e10_W_per_m_K2_s": {"300 K": 19, "600 K": 36, "900 K": 55}, "doping_at_that_power_factor_per_cm3": {"300 K": 3e+20, "600 K": 6e+20, "900 K": 1e+21}, "seebeck_coefficient_at_that_power_factor_microvolt_per_K": {"300 K": -160, "600 K": -172, "900 K": -175}, "gap_of_these_bands_eV": 5.36}, "ground_state": {"method": "r²SCAN", "program": "dft", "energy_above_hull_meV_per_atom": 4, "magnetic_order": "none"}, "notes_on_the_results": {"notes": ["The bands are r²SCAN's, corrected by a fit to HSE06's own levels at 66 k-points. Near the edges the fit misses a point that is left out of it by about 3 meV, on average.", "The bands have a gap of 5.36 eV, against a gap of 4.27 eV in r²SCAN with spin–orbit coupling.", "Within 0.3 eV of their bottom, the conduction bands have minima at Γ (one valley), at the zone-boundary point k = (1, 0, −0.5) (one valley, 0.01 eV higher) and at the zone-boundary point k = (1, 0, −0.5) (one valley, 0.27 eV higher). Here k is in the reciprocal axes of the conventional cell. Valleys with a barrier of under 15 meV between them count as one.", "The values without an axis are for grains of all orientations side by side. In so low a symmetry the axes are the conductivity's principal ones, which are found anew at each doping and temperature. It can conduct under 5% as well along the third as it does at best, so the coefficient there is of little use.", "The highest power factor is sought among the dopings of 10¹⁷ to 10²¹ per cm³ that give the coefficient the carriers' own sign, and leave the Fermi level within 0.5 eV of the gap. At 900 K it is still rising at one of those limits.", "The remaining notes are on the crystal's structure and ground state.", "Learned potentials relaxed some other structures of this formula and put them higher, and DFT didn't calculate them, so one may still be lower."], "on_the_method": {"known_error": "In our only tests with gaps over 1 eV in r²SCAN, on three oxides and TiCoSb, whose gaps reach 2.2 eV, it fell short of all 14 measured coefficients, typically by a third."}}, "run_times": {"this_property": ["r²SCAN+SOC single point with band energies, 8 runs (11 atoms, 100 k-points): from 6 s (bands at 21 k-points) to 15 s (bands at 118 k-points) on 16 vCPUs (AMD EPYC), summing to 94 s.", "Gaussian-process model of a hybrid's correction to the bands, 3 runs: 3 to 4 s each on 4 vCPUs (AMD EPYC), summing to 11 s.", "HSE06+SOC single point with band energies, 2 runs (11 atoms, 50 k-points, light settings): 44 s (bands at 20 k-points) and 48 s (bands at 28 k-points) on 16 vCPUs (AMD EPYC).", "BoltzTraP2, band interpolation and Boltzmann transport (11 atoms, 9 bands, 634 irreducible k-points): 11 s on 4 vCPUs (AMD EPYC).", "BoltzTraP2, band interpolation and search for valleys (11 atoms, 9 bands, 634 irreducible k-points): 9 s on 4 vCPUs (AMD EPYC).", "Together these used 52 vCPU-minutes."]}}